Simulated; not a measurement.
{"formula": "CaAu4ZnGa2", "space_group": "R-3m", "property": "Bader charges", "method": {"name": "r²SCAN, with Bader's analysis of the density", "program": "our DFT code", "known_error": "In our tests on over 100 crystals, our DFT code's and VASP's mean charges of an element differed by 0.01 e in the median, and by about 0.3 e at most, in perchlorates, where our DFT code's match a calculation with all the electrons."}, "notes": ["Sites are numbered by element in the order of the structure's list, and are given only where an element's atoms differ by 0.05 e or more.", "A Bader charge is not an oxidation state: in a salt it's usually smaller, and in an alloy it also counts how the atoms share the space.", "Our own script averages the atoms' charges, and gives any maximum of the density on a bond between two like atoms of a non-metal or metalloid to those atoms.", "Electrons between the atoms, as in an electride, count as an atom's unless the density has a maximum there.", "The values leave out spin–orbit coupling."], "values": {"mean_charges_e": {"Ca": 1.46, "Au": -0.77, "Zn": 0.65, "Ga": 0.48}, "charges_of_unlike_sites_e": {"Au1": -0.51, "Au2": -1.03}, "mean_basin_volumes_Å3": {"Ca": 13.9, "Au": 23.7, "Zn": 10.9, "Ga": 15.9}}, "structure": {"cell": {"a": 4.422, "c": 26.846}, "sites": [["Ca", "3a", 0, 0, 0], ["Au", "6c", 0, 0, 0.1379], ["Au", "6c", 0, 0, 0.4012], ["Zn", "3b", 0, 0, 0.5], ["Ga", "6c", 0, 0, 0.251]], "relaxed_in": "r²SCAN", "starting_structure": "a calculated one from the Alexandria database"}, "ground_state": {"method": "r²SCAN", "program": "our DFT code", "energy_above_hull_meV_per_atom": 74, "magnetic_order": "none"}, "run_times": {"this_property": ["Our DFT code, r²SCAN single point with Bader charges (8 atoms, 722 k-points): 32 s on 4 vCPUs (AMD EPYC)."]}}